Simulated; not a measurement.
{"formula": "Nb3V4W2", "space_group": "P-3m1", "property": "orbital make-up of the electronic states", "method": {"name": "r²SCAN, with Löwdin's projections of the states", "program": "our DFT code", "known_error": "In our tests on 61 crystals, our DFT code and VASP agreed within 0.05 eV on a centre and 1 point on a share nine times in ten, but another choice of orbitals often changes a share by 10 to 60% of itself, and typically moves a centre by 0.1 eV, or by 0.3 for an early metal's d and 0.7 for a metal's p."}, "notes": ["Our DFT code projects the states on free atoms' orbitals, made orthogonal by Löwdin's method, and our own script averages over energy, so counts and shares are approximate.", "A shell's centre is the mean energy of the middle 80% of its filled states, over all its element's atoms, and its marks are the means around their 10% and 90% points. Its count includes its share of the bonds, so a formally empty shell has one too.", "Energies are from the Fermi level, and states are counted down to −17 eV. A shell may have gaps between its marks, so its centre is a mean and needn't be a level. Weight in a distant band can pull a mark far out, and the centre too.", "Densities of states are of both spins, and are converged to about 5%, except beside narrow peaks and in dips. Those at the Fermi level are averaged over about 0.1 eV, so beside a steep edge they take in its tail.", "The rest of the states lies in shells that aren't named, such as most elements' outer s, or in no orbital, as between the atoms. Most metals' empty p shells aren't projected on, so their neighbours' counts and shares take in part of that weight.", "These states are calculated without spin–orbit coupling, which would split W 5d."], "caution": "The crystal's structure or ground state is in some doubt; see the notes after the results.", "structure": {"cell": {"a": 4.433, "c": 8.122}, "sites": [["Nb", "1a", 0, 0, 0], ["Nb", "2d", "1/3", "2/3", 0.4389], ["V", "2c", 0, 0, 0.3273], ["V", "2d", "1/3", "2/3", 0.1095], ["W", "2d", "1/3", "2/3", 0.7854]], "relaxed_in": "r²SCAN", "starting_structure": "a calculated one from the Alexandria database"}, "values": {"filled_shells": {"Nb 4d": {"electrons_per_atom": 4.4, "centre_eV": -1.92, "lower_mark_eV": -3.8, "upper_mark_eV": -0.4}, "V 3d": {"electrons_per_atom": 3.9, "centre_eV": -1.39, "lower_mark_eV": -3.2, "upper_mark_eV": -0.3}, "W 5d": {"electrons_per_atom": 5.0, "centre_eV": -2.03, "lower_mark_eV": -3.5, "upper_mark_eV": -0.5}}, "states_at_the_fermi_level_per_eV_per_atom": 1.19, "mean_states_per_eV_per_atom_in_ranges_from_the_fermi_level": {"−1.5 to 0 eV": 1.49, "−0.3 to 0 eV": 1.4, "0 to 0.3 eV": 1.05, "0 to 1.5 eV": 0.61}, "shares_at_the_fermi_level_percent": {"V 3d": 49, "Nb 4d": 24, "W 5d": 12, "the rest": 14}, "states_at_the_fermi_level_per_eV_per_atom_of_its_element": {"Nb 4d": 0.87, "V 3d": 1.32, "W 5d": 0.67}}, "ground_state": {"method": "r²SCAN", "program": "our DFT code", "energy_above_hull_meV_per_atom": 96, "magnetic_order": "antiferromagnetic", "kind_of_order_is_decided_in_this_method": false}, "notes_on_the_results": {"notes": ["Within 1.5 eV of the Fermi level the density of states, per eV and atom and averaged over about 0.1 eV, is highest (1.80) at −0.35 eV. It stays above half of that from −2.03 to +0.23 eV, which reaches beyond those 1.5 eV. Within 1.5 eV of the Fermi level it is lowest (0.38) at +1.05 eV.", "The remaining notes are on the crystal's structure and ground state.", "The magnetic order is undecided, since the lowest states are too close to rank with confidence. DFT often gives a metal weak moments that the real one lacks, so this one's may not be real."]}, "run_times": {"this_property": ["Our DFT code, r²SCAN single point with density of states, 2 runs (18 atoms, 1,080-point k-mesh for the density of states, spin-polarised): 88 s (200 k-points) and 2.9 min (588 k-points) on 16 vCPUs (AMD EPYC)."]}}